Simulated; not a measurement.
{"formula": "Co2(TeO3)F2", "space_group": "Pnma", "property": "refractive index and optical absorption", "method": {"name": "r²SCAN+U by independent particles, moved to HSE06's gap, without excitons, local fields, phonons or spin–orbit coupling", "program": "dft", "known_error": "We have no test on magnets, and in our tests on 54 other crystals with direct gaps over 1.2 eV, it missed the refractive index measured below the gap by 3% on average."}, "notes": ["In a magnet one shift for all transitions is crude, and those within an ion's own shell, which colour many such crystals, are missing. If p, d or f levels of Te form a band edge, spin–orbit coupling mixes them, which can brighten a weak or forbidden transition, though not one that parity forbids.", "Spin–orbit coupling, which is left out, narrows the band gap by an estimated 0.05 eV, and may move the onsets by as much.", "The onsets share the error of HSE06's gap. In our tests on 44 magnetic insulators of 3d metals, HSE06 missed the measured gap, mostly an edge of absorption, by 0.7 eV on average, and was usually too wide.", "Coordinates of k are in the reciprocal axes of the conventional cell.", "The remaining notes are on the crystal's structure and ground state.", "In our tests on oxides, the gap in r²SCAN with a U missed measured ones by 0.5 eV on average, and was about as often too wide as too narrow.", "r²SCAN+U can choose the wrong magnetic order, or give one to a crystal that really has none."], "values": {"refractive_index_at_long_wavelengths": 1.9, "electronic_permittivity": 3.61, "refractive_index_at_589_nm": 1.94, "refractive_index_at_589_nm_by_polarisation": {"along a": 1.96, "along b": 1.98, "along c": 1.88}, "birefringence_at_long_wavelengths": 0.094, "birefringence_at_589_nm": 0.105, "abbe_number": 30, "onset_of_direct_absorption_at_1_per_μm_eV": 4.54, "onset_above_band_gap_eV": 0.13, "onset_of_direct_absorption_at_10_per_μm_eV": 5.18, "direct_absorption_at_589_nm_per_μm": 0, "efficiency_of_an_ideal_solar_cell_0.5_μm_thick_by_direct_absorption_percent": 0.0}, "structure": {"cell": {"a": 7.444, "b": 10.227, "c": 5.291}, "sites": [["Co", "8d", 0.0866, 0.0666, 0.2422], ["Te", "4c", 0.3013, 0.25, 0.6817], ["O", "4c", 0.1467, 0.25, 0.3935], ["O", "8d", 0.0407, 0.6166, 0.0842], ["F", "8d", 0.1619, 0.5419, 0.5752]], "relaxed_in": "r²SCAN+U (U = 2.3 eV on Co)", "starting_structure": "a measured one from the Crystallography Open Database"}, "ground_state": {"method": "r²SCAN+U", "program": "dft", "energy_above_hull_meV_per_atom": 0, "magnetic_order": "antiferromagnetic"}, "notes_on_the_results": {"notes": ["Every transition is moved up by 0.86 eV, which makes the least direct gap 4.45 eV, as in HSE06. The band gap in HSE06 is 4.40 eV, and without phonons nothing is absorbed between the two.", "The transition across r²SCAN+U's least direct gap, at the zone-boundary point k = (0, 0.5, 0.5), is weak: its Kane energy 2|p|²/m is 0.06 eV, as a mean over polarisations (0.00 along a, 0.03 along b and 0.16 along c). The first transition at that point whose mean Kane energy is 1 eV or more lies 1.80 eV higher.", "The polarisations' onsets lie close together: their spread, from where one reaches 1 per μm to where all do, is 0.05 eV.", "Up to 11 eV, the mean ε₂, smoothed, has a peak of 4.3 at 7.1 eV."]}, "run_times": {"this_property": ["HSE06 single point with band energies (32 atoms, 18 k-points, bands at 7 k-points, spin-polarised): 3.3 min on 16 vCPUs (AMD EPYC).", "r²SCAN+U single point with independent-particle optics, 2 runs (32 atoms, 96 k-points, spin-polarised): 2.8 min (1 k-point for the optics, 93 empty bands) and 44 min (130 empty bands) on 16 vCPUs (AMD EPYC).", "Together these used 13 vCPU-hours."]}}